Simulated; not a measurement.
{"formula": "SrPTe3", "space_group": "P2_1/c", "property": "electric field gradients and quadrupole couplings", "method": {"name": "r²SCAN+rVV10", "program": "dft", "known_error": "In our tests on 74 crystals, 83 quadrupole couplings of various elements lay typically 10% from the measured ones, and within 25% four times in five, though small ones can be far off."}, "notes": ["The gradients are for atoms at rest. Vzz is the tensor's principal value of largest size. A coupling is the size of eQVzz/h, for the isotope's tabulated quadrupole moment Q (Stone, IAEA, INDC(NDS)-0833, 2021). A site's number counts its element's sites in the structure's order.", "Spin–orbit coupling is left out, which can move the gradients at and beside Te. In our tests it moved some heavy elements' by next to nothing, and Bi's in Bi₂Se₃ by over half.", "The remaining notes are on the crystal's structure and ground state.", "The gap in r²SCAN+rVV10 is typically 20 to 30% too narrow, by our tests."], "caution": "Some of these results are doubtful; see the notes after them.", "structure": {"cell": {"a": 7.653, "b": 8.181, "c": 12.729, "beta": 124.59}, "sites": [["Sr", "4e", 0.2223, 0.1022, 0.2546], ["P", "4e", 0.1124, 0.6027, 0.0591], ["Te", "4e", 0.1226, 0.1913, 0.9482], ["Te", "4e", 0.2696, 0.715, 0.9503], ["Te", "4e", 0.3774, 0.0102, 0.7705]], "relaxed_in": "r²SCAN+rVV10", "starting_structure": "a calculated one from the Alexandria database"}, "values": {"sites": {"Sr": {"Vzz_1e21_V_per_m2": 1.62, "asymmetry": 0.89, "Vzz_axis": "at 88° to its shortest bond (to Te)", "isotope": "87Sr", "quadrupole_coupling_size_MHz": 12.0, "highest_NQR_line_MHz": 1.86}, "P": {"Vzz_1e21_V_per_m2": 1.54, "asymmetry": 0.06}, "Te1": {"Vzz_1e21_V_per_m2": 78.0, "asymmetry": 0.02}, "Te2": {"Vzz_1e21_V_per_m2": 79.6, "asymmetry": 0.13}, "Te3": {"Vzz_1e21_V_per_m2": 78.9, "asymmetry": 0.02}}}, "ground_state": {"method": "r²SCAN+rVV10", "program": "dft", "energy_above_hull_meV_per_atom": 32, "magnetic_order": "none"}, "notes_on_the_results": {"notes": ["Where the asymmetry is near 1, Vzz's sign and axis say little."]}, "run_times": {"this_property": ["r²SCAN+rVV10 single point with electric field gradients (20 atoms, 60 k-points): 20 s on 16 vCPUs (AMD EPYC)."]}}